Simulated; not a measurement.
{"formula": "Na6SnO5", "space_group": "I4mm", "property": "relaxed structure and formation energy", "method": {"name": "r²SCAN", "program": "dft", "known_error": "On oxides and halides in our tests, it missed measured formation enthalpies by 0.07 eV per atom and volumes by 1% on average. Its competing phases and elements may have used any of our builds. Put on one zero, their energies agreed within 0.13 meV per atom in nine of ten, but about one magnetic run in fifty ended in another state."}, "notes": ["A learned potential took the relaxation's first steps, and DFT finished it. No distortion of lower symmetry was looked for, except any that an order of spins or orbitals brings, so the crystal may be unstable against one.", "The values with spin–orbit coupling rest on a further run, with no atom moved. All the others leave it out.", "The hull is built from a list of measured and predicted phases of these elements, in the same method. Most of those were relaxed by a learned potential and then loosely by DFT, which in a few left the potential's cell as it was.", "A label such as Na1 counts that element's sites, in the structure's order.", "The formation energy is relative to bcc Na, grey Sn and O₂ molecules.", "The gap of an oxide of Zn, Cd, In or tetravalent Sn in r²SCAN is often half the real one."], "structure": {"cell": {"a": 7.58, "c": 5.452}, "sites": [["Na", "4b", 0, 0.5, 0], ["Na", "8c", 0.1988, 0.1988, 0.1088], ["Sn", "2a", 0, 0, 0.6665], ["O", "2a", 0, 0, 0.2992], ["O", "8d", 0.2648, 0, 0.7621]], "relaxed_in": "r²SCAN", "before_relaxation": {"source": "a calculated one, made by putting other elements into a structure from the Materials Project or the Crystallography Open Database and relaxing it with the learned potential PET-OMat", "space_group": "I4mm", "cell": {"a": 7.69, "c": 5.553}, "sites": [["Na", "4b", 0, 0.5, 0], ["Na", "8c", 0.198, 0.198, 0.1119], ["Sn", "2a", 0, 0, 0.6669], ["O", "2a", 0, 0, 0.3023], ["O", "8d", 0.2651, 0, 0.7638]]}}, "values": {"formation_energy_eV_per_atom": -1.631, "energy_above_hull_meV_per_atom": 10, "cohesive_energy_eV_per_atom": 3.62, "band_gap_eV": 2.45, "gap_is_direct": true, "least_direct_gap_eV": 2.45, "density_g_per_cm3": 3.57, "volume_Å3_per_atom": 13.05, "magnetic_order": "none", "formation_energy_with_spin_orbit_eV_per_atom": -1.629, "band_gap_with_spin_orbit_eV": 2.45, "least_direct_gap_with_spin_orbit_eV": 2.45, "dimensions_of_bonding": 3, "is_polar": true, "nearest_neighbours_Å": {"Sn–O": 2.0, "Na–O": 2.2}, "neighbours": {"Na1": "4 O (2 at 2.20 and 2 at 2.28 Å) [NaO₄ tetrahedron, angles 103 to 112°]", "Na2": "5 O (1 at 2.37, 2 at 2.45 and 2 at 2.47 Å) [distorted NaO₅ square pyramid]", "Sn": "5 O (1 at 2.00 and 4 at 2.07 Å) [SnO₅ square pyramid]", "O1": "1 Sn at 2.00 Å and 4 Na at 2.37 Å", "O2": "1 Sn at 2.07 Å and 6 Na at 2.20 to 2.47 Å"}, "shortest_distances_of_other_pairs_Å": {"Na–Na": 2.73, "Na–Sn": 3.22}, "lowest_mixture_of_other_formulas": [{"formula": "Na2O", "space_group": "Fm-3m", "share_of_atoms": 0.5, "formation_energy_eV_per_atom": -1.356, "structure_is_from": "the Materials Project"}, {"formula": "Na2SnO3", "space_group": "C2/m", "share_of_atoms": 0.5, "formation_energy_eV_per_atom": -1.925, "structure_is_from": "the Materials Project"}], "energy_above_that_mixture_meV_per_atom": 10}, "notes_on_the_results": {"notes": ["Through its 4 O, Na1 shares edges with 6 Na, and corners with 8 Na (Na–O–Na 96 to 130°) and 4 Sn. Through its 5 O, Na2 shares edges with 6 Na and 2 Sn, and corners with 11 Na (Na–O–Na 96 to 149°) and 1 Sn. Through its 5 O, Sn shares edges with 8 Na, and corners with 12 Na.", "Another structure of this formula, one built by analogy with a form of Na₆PbO₅, in space group Cmcm, lies 3 meV per atom above the crystal, which counts as a tie, and has nearly the same volume.", "No moments survive from a start with parallel spins.", "The band gap is direct, at Γ."]}, "run_times": {"relaxation_and_ground_state": ["The learned potential PET-MAD, first guess at the structure, which DFT may not use (12 atoms): 13 s on 4 vCPUs (AMD EPYC).", "r²SCAN single point, 3 runs (12 atoms): from 6 s (256 k-points) to 7 s (45 k-points) on 4 vCPUs, summing to 20 s.", "r²SCAN relaxation (12 atoms, 81 k-points, 5 steps): 7 s on 4 vCPUs (AMD EPYC).", "r²SCAN single point with band energies, 2 runs (12 atoms, 81 k-points): 6 s (bands at 52 k-points) and 9 s (bands at 3 k-points) on 4 vCPUs.", "r²SCAN+SOC single point with band energies (12 atoms, 45 k-points, bands at 8 k-points): 7 s on 4 vCPUs (AMD EPYC).", "Together these used 4.1 vCPU-minutes."]}}